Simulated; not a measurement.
{"formula": "MnB4", "space_group": "Pnnm", "property": "lattice thermal conductivity", "of": {"temperature_K": 300}, "method": {"name": "the phonons' Boltzmann equation with three-phonon, four-phonon and isotope scattering but none by electrons or spins, and wave-like tunnelling between branches, on forces from r²SCAN", "program": "The DFT code, phono3py 4.13 and FourPhonon 1.3, with our own scripts for the force constants", "known_error": "In our test on six metals, against the lattice's part in published calculations that have the electrons' scattering, three came within 15% and three were about 2 to 4 times too high, and four carbides and nitrides that we checked for their high values were 4 to 9 times too high."}, "notes": ["The conductivity is a mean over directions, for the perfect lattice as it is at 0 K, whether or not that survives to this temperature.", "The force constants were fitted to the forces in 128 randomly displaced supercells, without the long-range forces of Born charges, which need a gap.", "The forces are those of its antiferromagnetic order at 0 K. Heat that the spins carry is left out, and so is their scattering of phonons.", "In r²SCAN the crystal has no gap, or one of under 0.1 eV. Heat that electrons carry, which is most of a good metal's, is left out, and so is their scattering of phonons. In our test, InAs, InSb and black phosphorus, whose calculated gaps are under 0.1 eV, came within 13% of their measured conductivities. Cu, TiC and θ-TaN came within 15% of the lattice's part in published calculations that have that scattering, but W was 4 times as high. Al was about 2 to 3.5 times as high as published even without it.", "The strongest bonds set the cubic forces' share, which says little of a loosely held atom.", "The carriers' medians are weighted by the heat that each mode carries, and that of the free path needn't be the product of the other two. These medians follow whichever modes still carry the heat, so more scattering can raise them.", "Branches are counted from the lowest at each wavevector.", "The phonons' mesh has 945 wavevectors, and a listed mode's share of the heat is that of all its equivalent wavevectors together. The modes nearest Γ also stand for the longer waves that the mesh misses, so their shares, and those of the lowest frequencies, depend on the mesh.", "The grains' walls are taken to scatter every phonon.", "The heat capacity and the diffusivity too are the vibrations' alone.", "The supercells' electrons are smeared by 0.2 eV, which weakens any anomaly that comes from the Fermi surface.", "Wavevectors q are in the reciprocal axes of the conventional cell.", "The remaining notes are on the crystal's structure and ground state.", "r²SCAN can give a metal moments that are too large, or that the real one lacks, and can choose the wrong order."], "values": {"conductivity_W_per_m_K": 69, "conductivity_by_axis_W_per_m_K": {"a": 60, "b": 82, "c": 65}, "isotopically_pure_conductivity_W_per_m_K": 73, "conductivity_in_100_nm_grains_W_per_m_K": 31, "lattice_thermal_diffusivity_mm2_per_s": 21, "isochoric_heat_capacity_MJ_per_m3_K": 3.21, "heat_carriers": {"median_free_path_nm": 120, "median_speed_km_per_s": 6.7, "median_lifetime_ps": 17, "percent_of_heat_capacity_that_carries_half_the_heat": 1.2}, "frequency_below_which_heat_is_carried_cm-1": {"50%": 163, "90%": 325}, "percent_of_heat_by_frequency_cm-1": {"0 to 100": 23, "100 to 150": 21, "150 to 200": 18, "200 to 250": 16, "250 to 300": 9, "300 to 350": 5, "350 to 400": 2, "400 to 450": 1, "over 450": 4}, "percent_of_heat_by_branch": {"1": 28, "2": 27, "3": 31, "4": 3, "5": 4, "6": 2, "7 to 30": 6}, "modes_that_carry_the_most_heat": [{"branch": 3, "at": "q = (0, 0, 1/15)", "equivalent_wavevectors": 2, "frequency_cm-1": 79, "speed_km_per_s": 10, "lifetime_ps": 120, "percent_of_heat": 3.6}, {"branch": 3, "at": "q = (0, 1/7, 0)", "equivalent_wavevectors": 2, "frequency_cm-1": 124, "speed_km_per_s": 14, "lifetime_ps": 51, "percent_of_heat": 3.4}, {"branch": 3, "at": "q = (0, 1/7, 1/15)", "equivalent_wavevectors": 4, "frequency_cm-1": 144, "speed_km_per_s": 12, "lifetime_ps": 32, "percent_of_heat": 2.7}, {"branch": 1, "at": "q = (1/9, 0, 1/15)", "equivalent_wavevectors": 4, "frequency_cm-1": 74, "speed_km_per_s": 6.5, "lifetime_ps": 110, "percent_of_heat": 2.5}, {"branch": 3, "at": "q = (1/9, 1/7, 1/15)", "equivalent_wavevectors": 8, "frequency_cm-1": 163, "speed_km_per_s": 11, "lifetime_ps": 20, "percent_of_heat": 2.5}, {"branch": 3, "at": "q = (1/9, 1/7, 0)", "equivalent_wavevectors": 4, "frequency_cm-1": 145, "speed_km_per_s": 12, "lifetime_ps": 29, "percent_of_heat": 2.4}, {"branch": 2, "at": "q = (0, 1/7, 1/15)", "equivalent_wavevectors": 4, "frequency_cm-1": 90, "speed_km_per_s": 7.4, "lifetime_ps": 77, "percent_of_heat": 2.4}, {"branch": 3, "at": "q = (1/9, 0, 0)", "equivalent_wavevectors": 2, "frequency_cm-1": 87, "speed_km_per_s": 11, "lifetime_ps": 62, "percent_of_heat": 2.2}], "heat_capacity_weighted_anharmonic_linewidth_percent_of_frequency": 0.33, "cubic_forces_at_classical_thermal_displacements_percent_of_harmonic": 13, "four_phonon_percent_of_heat_carrying_phonons_scattering": 4, "tunnelling_percent_of_conductivity": 0}, "structure": {"cell": {"a": 4.594, "b": 5.336, "c": 2.938}, "sites": [["Mn", "2a", 0, 0, 0], ["B", "4g", 0.1665, 0.3691, 0], ["B", "4g", 0.2345, 0.6835, 0]], "relaxed_in": "r²SCAN", "starting_structure": "a calculated one from the Materials Project"}, "ground_state": {"method": "r²SCAN", "program": "dft", "energy_above_hull_meV_per_atom": 0, "magnetic_order": "antiferromagnetic"}, "notes_on_the_results": {"notes": ["The conductivity would be 6% higher without four-phonon scattering, and 1% lower in the relaxation-time approximation.", "Our own correction for the longest sound waves, which phono3py's mesh samples poorly, gives 14% of the conductivity.", "A separate calculation of its harmonic spectrum, by frozen waves, found no imaginary mode at its own wavevectors."]}, "run_times": {"this_property": ["Drawing of randomly displaced supercells: 1 s on 4 vCPUs (Intel Xeon).", "r²SCAN single point, 132 runs (spin-polarised): from 22 s (30 atoms, 80 k-points) to 3.7 min (50 atoms, 72 k-points) on 16 vCPUs, summing to 3.0 h.", "phono3py and FourPhonon, phonon Boltzmann transport with three-phonon scattering and randomly sampled four-phonon processes, after a fit of force constants to given forces (10 atoms, 945 three-phonon q-points): 2.9 min on 16 vCPUs (Intel Xeon).", "Together these used 49 vCPU-hours."]}}